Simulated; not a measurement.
{"formula": "Rh2MnAl", "space_group": "P4/mmm", "property": "magnetocrystalline anisotropy and orbital moments", "method": {"name": "r²SCAN with spin–orbit coupling, in the projected form, by second variation, summed by tetrahedra", "program": "dft", "known_error": "On 20 ferromagnetic metals in our tests, given their measured structures and orders, it had the measured easy direction for 16 and the anisotropy constant within a factor of two for 10, but another order can reverse its sign. r²SCAN has no unique form for spins that can tilt. On 60 random magnets with small cells, in the DFT code but with smearing, older PAW data and coarser k-meshes, the spin–orbit part in its multicollinear form, which we trust less, differed from the projected form's by a median of 21%, and had the other sign for 6. In the projected form, second variation came within 10% of self-consistent runs for 56 of the 58 of those that had both."}, "notes": ["In the calculated order, spins are opposed in half of the Mn–Mn pairs at 2.99 Å and in half at 4.23 Å. The real crystal's pattern can be another.", "The anisotropy is for 0 K, and includes the dipolar energy. We haven't tested the orbital moments against measurements.", "The remaining notes are on the crystal's structure and ground state.", "r²SCAN can give a metal moments that are too large, or that the real one lacks, and can choose the wrong order."], "caution": "The crystal's structure or ground state is in some doubt; see the notes after the results.", "values": {"anisotropy_constant_MJ_per_m3": 0.15, "anisotropy_energy_meV_per_magnetic_atom": 0.051, "easy_axis": "[1 −1 0]", "hard_axis": "[110]", "direction_is_clear_of_the_k_point_error": true, "orbital_moments_μB": {"spins along [1 −1 0]": {"Rh": -0.002, "Mn": 0.017}, "spins along c": {"Rh": 0.002, "Mn": 0.016}}}, "structure": {"cell": {"a": 2.988, "c": 6.101}, "sites": [["Rh", "2g", 0, 0, 0.2608], ["Mn", "1c", 0.5, 0.5, 0], ["Al", "1d", 0.5, 0.5, 0.5]], "relaxed_in": "r²SCAN", "starting_structure": "a calculated one from the Open Quantum Materials Database"}, "ground_state": {"method": "r²SCAN", "program": "dft", "energy_above_hull_meV_per_atom": 15, "magnetic_order": "antiferromagnetic"}, "notes_on_the_results": {"notes": ["Spin–orbit coupling is added to the collinear state by second variation. In r²SCAN the spin moments within atomic spheres are Rh ±0.11, Mn ±3.97 μB.", "The easiest direction is [1 −1 0]. Spins along c cost 0.051 meV per magnetic atom more, and along [110], the hardest, 0.066. The barrier between the first two is K = 0.149 MJ/m³, to within about 0.021 from the k-points and how they are summed. The order has less symmetry than the crystal, and this is for the domain whose spins are reversed by the shortest step along [1 −1 0] and kept by that along [110].", "In meV per magnetic atom, the energy along c less that along [1 −1 0] is made of +0.091 from spin–orbit coupling in second variation with smearing, −0.003 from removing the smearing and −0.037 from the dipolar fields between the atoms (without a sample's shape). Half the change in each element's spin–orbit energy is Rh +0.142, Mn −0.059, Al −0.001. That splits what two elements cause together equally between them, and would add up to the first part if second order were exact.", "Orbital moments are means over a site's atoms, projected on orthogonalised (Löwdin) atomic orbitals, in second variation, and positive where parallel to the atom's spin.", "The dipolar part is summed over the spin density of the run without spin–orbit coupling. It leaves out each atom's field on itself, taking an atom to be all the points that lie nearest to it. With touching spheres as the atoms, it would be −0.036 meV per magnetic atom, in place of −0.037.", "In its projected form, r²SCAN sees the spin density only along the direction that is being tested, so a tilt of the spins away from that direction has no exchange field.", "The finest k-mesh has 6,075 points. The directions' energies are summed on it by tetrahedra, which have no smearing but converge more slowly with the k-mesh. The density, the spin and orbital moments and the elements' shares have a Gaussian smearing of 0.1 eV. The PAW data and the cutoff, of 528 eV, are the defaults of the DFT code.", "The remaining notes are on the crystal's structure and ground state.", "The crystal lies 15 meV per atom above another structure of this formula, one from the Materials Project in space group Fm-3m.", "In its magnetic order, a distortion shifts atoms by up to 0.02 Å, which is averaged out in the structure that is given."]}, "run_times": {"this_property": ["r²SCAN single point (16 atoms, 225 k-points, spin-polarised): 24 s on 8 vCPUs (Intel Xeon).", "NumPy and SciPy, dipolar sum over the spin density: 6 s on 8 vCPUs (Intel Xeon).", "r²SCAN single point with force-theorem magnetic anisotropy, continued from the converged state, 2 runs (16 atoms, 225 k-points, spin-polarised): 5.2 min (1,800-point k-mesh for the non-self-consistent bands) and 12 min (6,075-point k-mesh for the non-self-consistent bands) on 8 vCPUs (Intel Xeon).", "Together these used 2.4 vCPU-hours."]}}